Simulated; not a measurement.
{"material": "amorphous SiO₂/largely crystalline HfO₂ with an oxide layer of 50% Tc and 50% Yb", "family": "dipole layers between amorphous silica and largely crystalline hafnia", "design": {"dopant": "Tc", "codopant": "Yb", "share": 50}, "added_cations_1e14_per_cm2": {"Tc": 3.63, "Yb": 3.63}, "method": "Learned potentials made this structure. NEP89 quenched the two films, and PET-MAD relaxed them, and then, with every mass set to 25 u, melted the middle of the stack at 5000 K, held it at 3200 K for 4.5 ps, cooled it to 1400 K in 9 ps and then to 100 K, and relaxed it. r²SCAN in VASP at 420 eV (PAW, Γ point, dipole correction) then relaxed it for up to 12 steps, towards 0.12 eV/Å. Atoms tagged 0 stayed where the potentials put them, and those tagged 2 moved as one body. A threshold shift is the vacuum step of a blank, which is the same stack with a layer of HfO₂, less this stack's. The learned potential is poor for open 4f shells, so it melted Lu in place of Yb, and only the DFT relaxation tells the two apart. There Yb is trivalent, with its 4f electrons held in the core, so their levels are left out of the gap. In trials with Tc alone, no chain of bonds joined the silica to the hafnia in 8 of 11 cells. The shift of such a cell is that of two separate faces with the oxide between them, and not of a bonded gate stack. Our DFT code has no PAW file of Eu, Gd or Yb with 4f in the core, so VASP calculated these cells. The undoped ones are our DFT code's.", "check_against_measurements": "This method missed its check: for six elements, differences between mean shifts were 0.32 V off, where 0.25 was allowed and predicting no change gives 0.44. That supports a large change's direction, and not its size. The other quantities are unchecked. No measured shift was compared for Tc. No measured shift was compared for Yb.", "limits": "There is no silicon channel, gate metal or fixed charge, and the layer was put at the interface by hand. The potentials have no explicit long-range electrostatics. PET-MAD's energies favour large dipoles more than r²SCAN's do, so it probably exaggerates differences between layers. The slab's free faces can set its gap. The melt's height is fixed by an assumed volume for each oxide, which the added thickness mostly repeats.", "note": "This is one small glass. Its step scatters from glass to glass by 0.6 to 1.2 V, depending on the layer, so only the mean of many is a prediction. A state's shares are of its weight inside VASP's PAW spheres, and another division would give other shares.", "zero_of_the_shifts": "The blank only adds HfO₂ to HfO₂, which should shift nothing, yet its vacuum step lies 0.26 ± 0.05 V from that of the stack with no layer, for an unknown cause. So the zero of these shifts is unsure by about that much, and those from the blank were mostly more negative than the measured ones.", "r2SCAN": {"vacuum_step_hafnia_less_silica_eV": -2.108, "slab_gap_eV": 0.457, "highest_filled_state_shares": {"Si": 0.0, "O": 0.85, "Hf": 0.07, "Yb": 0.06, "Tc": 0.02}, "lowest_empty_state_shares": {"Si": 0.0, "O": 0.36, "Hf": 0.04, "Yb": 0.01, "Tc": 0.58}, "threshold_shift_V": 0.087, "largest_force_left_eV_per_angstrom": 0.163, "dopants": {"Tc": {"effective_coordination_number": 4.22, "oxygen_bond_angstrom": 1.748, "share_of_its_oxygens_on_Si": 0.06, "share_of_its_oxygens_on_Hf": 0.5}, "Yb": {"effective_coordination_number": 4.76, "oxygen_bond_angstrom": 2.157, "share_of_its_oxygens_on_Si": 0.24, "share_of_its_oxygens_on_Hf": 0.76}}, "Si_O_Si_bridges": 44, "oxygens_on_one_Si": 8, "O_O_bonds": 0}, "structure_from_the_learned_potentials": {"cell_angstrom": [10.5, 10.5, 31.0], "elements": "Si O O Si O O Si O O O O O O O O O O O Si Si O Si O O O O Si Si O O Si O O Si Si O Si O Si Si O O O O Si Si O O O O O O O Si Si O O O Si Si Si O O Si O O O Si O O O Si O Hf Hf O Hf O O O Hf O O Hf O O O O O O Hf Hf Hf O O O O Hf O Hf Hf O O Hf Hf O O Hf O Hf Hf O Hf O Hf O Hf O O O O O Hf O O Hf O O O Hf O O O O O O O O O O O Hf O Hf O O O O Yb O O O O O O O O O Tc Yb O O Yb O Tc Tc Tc Yb O O O O", "tags": "1101100101110010011011110110010001000101000001111001001000110110100010101112221221122122211212112222111212211222211211112211221211212112212211121111111111111111111111111111", "positions_angstrom": [[4.184, 9.752, 11.602], [3.632, 6.652, 9.964], [6.627, 9.704, 5.538], [9.471, 1.824, 12.236], [7.151, 4.292, 13.026], [6.718, 4.893, 7.732], [4.509, 2.993, 8.445], [5.879, 2.926, 9.293], [7.6, 8.615, 7.83], [8.979, 8.11, 9.873], [6.228, 7.509, 9.776], [7.14, 9.846, 10.304], [5.556, 5.339, 5.395], [1.045, 4.351, 6.055], [4.14, 9.802, 9.985], [8.348, 3.036, 8.395], [1.243, 9.675, 5.669], [7.527, 4.645, 10.334], [0.263, 6.631, 14.067], [0.204, 8.68, 6.445], [4.49, 8.155, 11.845], [7.072, 10.223, 11.891], [8.776, 8.592, 15.851], [9.759, 7.717, 13.355], [4.457, 6.346, 7.514], [9.279, 2.631, 13.625], [5.046, 7.066, 10.777], [7.862, 9.688, 6.615], [9.864, 2.401, 6.358], [1.394, 4.122, 10.803], [4.021, 10.445, 8.554], [7.293, 3.114, 5.947], [2.915, 6.08, 5.422], [0.813, 2.851, 10.063], [3.371, 5.82, 8.577], [4.822, 3.277, 6.865], [7.117, 3.914, 8.976], [8.062, 0.968, 12.129], [1.555, 5.878, 6.311], [7.005, 5.24, 11.758], [3.652, 4.265, 8.994], [3.831, 10.454, 5.434], [1.917, 5.953, 7.892], [3.85, 1.557, 8.644], [6.113, 4.17, 6.393], [1.311, 0.261, 11.412], [7.832, 6.616, 11.954], [0.232, 0.775, 12.533], [5.475, 0.063, 12.167], [1.891, 1.73, 6.287], [5.171, 9.845, 7.573], [2.722, 10.239, 12.104], [8.015, 0.734, 7.103], [0.844, 2.901, 6.792], [8.15, 7.554, 13.244], [9.223, 9.119, 5.937], [2.683, 10.059, 7.719], [0.941, 3.118, 8.405], [0.062, 8.412, 9.607], [7.487, 8.513, 9.443], [2.395, 0.167, 6.232], [5.432, 5.695, 11.529], [5.469, 4.962, 15.694], [8.362, 2.306, 6.924], [0.582, 9.624, 10.551], [4.749, 7.971, 5.515], [0.517, 7.113, 6.054], [4.431, 6.442, 5.9], [0.819, 7.102, 10.048], [0.293, 8.938, 8.052], [9.84, 2.528, 10.801], [5.069, 9.499, 5.974], [3.123, 3.671, 14.864], [6.596, 1.601, 17.416], [6.286, 8.869, 21.492], [3.662, 9.047, 23.786], [4.779, 7.298, 24.075], [6.144, 0.296, 25.547], [7.463, 3.996, 21.237], [3.66, 5.552, 23.786], [4.777, 0.297, 24.072], [2.374, 0.56, 21.42], [1.504, 8.741, 17.261], [7.443, 9.041, 25.175], [3.662, 2.049, 23.784], [0.12, 7.399, 21.799], [8.912, 5.544, 23.787], [6.188, 2.041, 23.589], [8.587, 0.291, 25.597], [8.024, 2.987, 16.035], [1.271, 9.328, 21.533], [2.194, 9.046, 25.179], [0.918, 5.248, 21.397], [3.338, 3.799, 25.599], [2.515, 0.716, 18.598], [8.009, 1.3, 21.276], [8.587, 3.79, 25.596], [4.777, 3.8, 24.072], [8.592, 7.293, 25.603], [7.439, 2.041, 25.173], [3.952, 7.272, 19.819], [7.498, 9.015, 12.897], [5.052, 2.357, 16.289], [2.191, 2.048, 25.174], [4.02, 0.181, 19.787], [0.895, 3.798, 25.548], [8.914, 9.041, 23.786], [6.192, 5.476, 21.491], [1.667, 1.489, 10.407], [10.031, 7.293, 24.078], [10.027, 3.793, 24.073], [0.942, 9.036, 23.595], [7.442, 5.542, 25.175], [2.756, 8.855, 20.312], [9.191, 7.46, 20.248], [3.343, 7.3, 25.605], [6.156, 2.315, 21.142], [4.976, 7.31, 21.948], [1.118, 3.64, 19.9], [10.342, 0.281, 21.969], [6.19, 9.039, 23.591], [6.15, 7.293, 25.549], [0.877, 10.392, 18.083], [10.289, 1.535, 19.79], [6.145, 3.796, 25.547], [2.191, 5.548, 25.178], [5.389, 0.251, 21.677], [0.938, 2.041, 23.591], [5.368, 0.458, 18.381], [1.166, 2.195, 21.464], [6.19, 5.543, 23.59], [8.268, 9.25, 21.116], [0.94, 5.542, 23.593], [2.328, 3.753, 21.957], [3.506, 4.154, 17.687], [3.338, 0.299, 25.597], [8.911, 2.04, 23.783], [5.295, 8.829, 19.804], [0.9, 7.292, 25.554], [0.896, 0.298, 25.548], [5.014, 3.833, 21.967], [8.237, 4.499, 14.71], [4.436, 2.18, 20.113], [10.028, 0.292, 24.073], [5.06, 5.537, 19.847], [6.299, 7.661, 16.725], [10.112, 3.618, 21.962], [8.27, 0.1, 18.763], [9.036, 1.248, 15.345], [9.767, 5.578, 20.083], [7.483, 7.016, 21.174], [7.197, 2.576, 19.155], [8.366, 5.642, 16.593], [10.494, 0.886, 16.742], [10.003, 5.214, 14.267], [7.396, 0.396, 16.177], [1.588, 6.51, 13.214], [7.601, 6.704, 14.522], [4.222, 3.888, 16.113], [1.894, 5.991, 11.31], [3.403, 7.277, 17.956], [0.616, 7.216, 15.556], [3.368, 4.028, 19.969], [8.517, 7.669, 18.367], [1.932, 6.965, 16.863], [8.997, 0.254, 20.263], [7.942, 7.366, 16.663], [9.1, 3.535, 19.924], [2.476, 6.057, 20.489], [10.475, 9.337, 19.811], [1.105, 5.861, 17.818], [2.939, 6.167, 15.754]]}, "structure_after_r2SCAN": {"cell_angstrom": [10.5, 10.5, 31.0], "elements": "Si O O Si O O Si O O O O O O O O O O O Si Si O Si O O O O Si Si O O Si O O Si Si O Si O Si Si O O O O Si Si O O O O O O O Si Si O O O Si Si Si O O Si O O O Si O O O Si O Hf Hf O Hf O O O Hf O O Hf O O O O O O Hf Hf Hf O O O O Hf O Hf Hf O O Hf Hf O O Hf O Hf Hf O Hf O Hf O Hf O O O O O Hf O O Hf O O O Hf O O O O O O O O O O O Hf O Hf O O O O Yb O O O O O O O O O Tc Yb O O Yb O Tc Tc Tc Yb O O O O", "tags": "1101100101110010011011110110010001000101000001111001001000110110100010101112221221122122211212112222111212211222211211112211221211212112212211121111111111111111111111111111", "positions_angstrom": [[4.154, 9.803, 11.608], [3.656, 6.687, 9.939], [6.627, 9.704, 5.538], [9.447, 1.947, 12.164], [7.136, 4.407, 13.042], [6.718, 4.893, 7.732], [4.509, 2.993, 8.445], [5.879, 2.931, 9.297], [7.6, 8.615, 7.83], [8.987, 8.239, 9.915], [6.24, 7.606, 9.817], [7.119, 9.98, 10.223], [5.556, 5.339, 5.395], [1.045, 4.351, 6.055], [4.102, 9.815, 9.993], [8.348, 3.036, 8.395], [1.243, 9.675, 5.669], [7.517, 4.661, 10.334], [0.31, 6.769, 14.003], [0.204, 8.68, 6.445], [4.451, 8.202, 11.852], [7.056, 10.343, 11.811], [8.858, 8.812, 15.655], [9.834, 7.85, 13.238], [4.457, 6.346, 7.514], [9.281, 2.813, 13.521], [5.039, 7.135, 10.773], [7.862, 9.688, 6.615], [9.864, 2.401, 6.358], [1.369, 4.25, 10.752], [4.021, 10.445, 8.554], [7.293, 3.114, 5.947], [2.915, 6.08, 5.422], [0.829, 2.943, 10.046], [3.371, 5.82, 8.577], [4.822, 3.277, 6.865], [7.117, 3.914, 8.976], [8.034, 1.1, 12.081], [1.555, 5.878, 6.311], [7.016, 5.31, 11.736], [3.652, 4.265, 8.994], [3.831, 10.454, 5.434], [1.917, 5.953, 7.892], [3.85, 1.557, 8.644], [6.113, 4.17, 6.393], [1.304, 0.372, 11.426], [7.89, 6.662, 11.901], [0.188, 0.88, 12.534], [5.459, 0.124, 12.137], [1.891, 1.73, 6.287], [5.171, 9.845, 7.573], [2.694, 10.298, 12.121], [8.015, 0.734, 7.103], [0.844, 2.901, 6.792], [8.223, 7.678, 13.117], [9.223, 9.119, 5.937], [2.683, 10.059, 7.719], [0.941, 3.118, 8.405], [0.07, 8.521, 9.624], [7.494, 8.6, 9.44], [2.395, 0.167, 6.232], [5.448, 5.778, 11.535], [5.615, 5.168, 15.495], [8.362, 2.306, 6.924], [0.562, 9.797, 10.5], [4.749, 7.971, 5.515], [0.517, 7.113, 6.054], [4.431, 6.442, 5.9], [0.874, 7.255, 10.111], [0.293, 8.938, 8.052], [9.842, 2.61, 10.735], [5.069, 9.499, 5.974], [3.264, 3.887, 14.709], [6.825, 1.832, 17.238], [6.52, 9.137, 21.266], [3.906, 9.34, 23.556], [5.024, 7.592, 23.845], [6.389, 0.589, 25.317], [7.688, 4.324, 21.031], [3.905, 5.846, 23.556], [5.022, 0.591, 23.842], [2.573, 0.822, 21.237], [1.641, 9.011, 17.008], [7.687, 9.334, 24.945], [3.906, 2.343, 23.554], [0.344, 7.688, 21.589], [9.157, 5.838, 23.556], [6.433, 2.335, 23.358], [8.831, 0.585, 25.367], [8.166, 3.112, 15.983], [1.481, 9.592, 21.303], [2.439, 9.339, 24.949], [1.157, 5.548, 21.186], [3.582, 4.093, 25.368], [2.738, 0.919, 18.404], [8.312, 1.748, 21.029], [8.831, 4.083, 25.366], [5.021, 4.094, 23.842], [8.836, 7.587, 25.373], [7.684, 2.334, 24.943], [4.173, 7.554, 19.574], [7.544, 9.113, 12.759], [5.245, 2.556, 16.088], [2.436, 2.341, 24.944], [4.229, 0.453, 19.598], [1.14, 4.092, 25.318], [9.158, 9.334, 23.556], [6.415, 5.79, 21.273], [1.713, 1.631, 10.49], [10.275, 7.586, 23.848], [10.271, 4.086, 23.843], [1.187, 9.33, 23.365], [7.686, 5.836, 24.945], [3.008, 9.105, 20.193], [9.426, 7.748, 19.998], [3.588, 7.594, 25.375], [6.328, 2.624, 20.936], [5.229, 7.597, 21.74], [1.332, 3.885, 19.703], [10.548, 0.579, 21.763], [6.435, 9.333, 23.361], [6.394, 7.587, 25.319], [1.086, 10.651, 17.878], [10.634, 1.701, 19.538], [6.39, 4.09, 25.317], [2.436, 5.842, 24.948], [5.691, 0.55, 21.46], [1.183, 2.335, 23.36], [5.547, 0.757, 18.223], [1.433, 2.494, 21.275], [6.434, 5.837, 23.36], [8.516, 9.589, 20.828], [1.184, 5.835, 23.363], [2.559, 4.054, 21.741], [3.715, 4.382, 17.497], [3.582, 0.593, 25.367], [9.156, 2.334, 23.553], [5.516, 9.108, 19.615], [1.145, 7.586, 25.324], [1.14, 0.591, 25.318], [5.24, 4.162, 21.743], [8.303, 4.62, 14.643], [4.58, 2.455, 19.988], [10.272, 0.586, 23.843], [5.291, 5.836, 19.625], [6.445, 7.926, 16.645], [10.35, 3.891, 21.738], [8.455, 0.639, 18.655], [9.198, 1.358, 15.171], [9.997, 5.865, 19.91], [7.708, 7.343, 20.929], [7.314, 2.867, 19.032], [8.387, 5.803, 16.48], [10.68, 1.169, 16.574], [10.029, 5.359, 14.15], [7.573, 0.55, 16.071], [1.685, 6.652, 13.233], [7.687, 6.891, 14.45], [4.4, 4.074, 15.919], [1.944, 6.082, 11.322], [3.572, 7.597, 17.767], [0.605, 7.31, 15.519], [3.608, 4.336, 19.726], [8.75, 7.868, 18.151], [2.062, 7.228, 16.687], [9.268, 0.624, 20.144], [8.056, 7.562, 16.46], [9.302, 3.869, 19.742], [2.71, 6.33, 20.281], [10.707, 9.587, 19.59], [1.382, 6.111, 17.735], [3.06, 6.481, 15.556]]}, "run_times": ["melt and quench of 2 cells with the learned potential PET-MAD, 64 runs (172 atoms): 3,918 to 6,129 s each on 4 vCPUs (AMD EPYC).", "r²SCAN relaxation in VASP, 125 runs (172 atoms): 1,512 to 23,569 s each on 16 vCPUs (AMD EPYC, Intel Xeon).", "HSE06 single point in VASP, 4 runs (172 atoms): 1,584 to 2,868 s each on 16 vCPUs (AMD EPYC).", "r²SCAN relaxation in VASP, with no result as it passed its time limit, 2 runs: 24,004 s each on 16 vCPUs (AMD EPYC)."]}